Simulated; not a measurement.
{"step": "O–H → H on another O, sought towards the channel's middle, in a cell of charge +1", "site": "one of the stack's own O atoms", "place": "1.8 Å into the amorphous HfO₂ from interface 2, amorphous InGaZn₄O₇ over amorphous HfO₂", "stack": "amorphous HfO₂ on amorphous InGaZn₄O₇", "series": ["a proton's hop in amorphous HfO₂, towards the channel's middle, in a stack of amorphous HfO₂ on amorphous InGaZn₄O₇, by its depth at interface 2, amorphous InGaZn₄O₇ over amorphous HfO₂"], "model": "The clean cell has 263 atoms and is 11.0 × 11.0 Å in the plane. It repeats 14 Å of amorphous InGaZn₄O₇ and 12 Å of amorphous HfO₂, with no vacuum. The periodic stack has 14 Å of amorphous InGaZn₄O₇ and 12 Å of amorphous HfO₂, with two abrupt interfaces and no hydrogen. Both glasses were melted and quenched together, with walls to keep their cations from mixing, on the learned potential NEP89, and then annealed on the learned potential PET-MAD, while a restraint kept the layers from polarising along the normal. This one was chosen from 10 that r²SCAN relaxed, by their energies, gaps, built-in fields and odd coordinations. r²SCAN aged it by keeping whichever of 560 local disturbances lowered it, and relaxed its atoms and its period at a fixed area. It is one model of many possible local structures.", "method": "Plane-wave PAW DFT in our DFT code, with waves that fade out about a cutoff of 510 eV and end at 561, the one k-point (¼, ¼, ¼) and 0.01 eV of Gaussian smearing. A model of springs sketched routes for this step, with its possible partners and the sides from which they meet. A learned potential followed those, and proposed 2 routes. The meta-GGA r²SCAN took a single point at each one's top, and relaxed the ends of each, with all atoms free in a fixed lattice. It ran a climbing-image nudged elastic band of five inner images on 2 of them, and the one with about the lowest top is given, with a preference for the named bonds and for low ends. The screened hybrid HSE06 then relaxed that route's ends and band again. The values in the double range-separated hybrid HISS are single points on HSE06's structures. A charge's periodic images are removed by this study's own solution of Komsa and Pasquarello's model for layered dielectrics. A band edge is the bulk's in the same functional, lined up by the potential in its layer. Every functional's start, top and end were solved with a search for lower electronic states. This is one step at one site of one model, and another mechanism can be lower. The energies have no vibrations, tunnelling or temperature.", "known_errors": "Against 10 measured activation energies of H₂'s reaction with dangling bonds and of the H's loss, with zero-point terms, HSE06 was 0.35 eV off on average (16% of their size). That missed our marks, but beat predicting no change between like cases. The others' mean misses were: HISS 0.36 eV (17%), r²SCAN 0.39 eV (18%). At the Si and Ge of a channel, its barriers counted from H₂ in the gas were on average 0.33 eV too low (21%), and its energies to free an H atom 0.48 eV too high (18%). Some of the measured barriers count from H₂ dissolved in the oxide, which could move that first error by 0.1 eV (6%) either way. Those are all in Si, SiGe, SiC or SiO₂, and no other material's, passivant's or step's energy was checked. In 162 cases drawn at random, a wider search from another seed found a top over 0.1 eV lower in r²SCAN for 11, by up to 1.05 eV (65% of its barrier). In 124 cases, VASP's r²SCAN barrier on the same structures differed by 0.01 eV on average (0.9%).", "conventions": "The reaction energy is the end's less the start's. Each is this route's own local minimum, with the reactants or the products side by side, and their lowest form can lie well under it. Atoms keep their numbers in the clean stack, but for added ones and the site's own H, which follow those, and z runs across the layers. Each near atom is given in one periodic image, so a bond may cross the cell's edge. An IAO charge is an atom's charge in our DFT code's intrinsic atomic orbitals. This thin cell's gap is wider than the bulk's, so it can hold a carrier on atoms that it would leave in a thick layer.", "bonds_in_HSE06": {"broken": ["Zn41–O257", "O108–H264", "Hf179–O198"], "formed": ["O119–Hf171", "O257–H264"]}, "barrier_eV": {"HSE06": 0.8, "HISS": 0.88, "r²SCAN": 0.8}, "reverse_barrier_eV": {"HSE06": 0.2, "HISS": 0.29, "r²SCAN": 0.18}, "reaction_energy_eV": {"HSE06": 0.59, "HISS": 0.6, "r²SCAN": 0.62}, "agreement_of_the_functionals": {"spread_of_the_barrier": "0.08 eV, or 10% of HSE06's barrier", "all_give_the_reaction_energy_one_sign": true}, "paths": {"HSE06": {"distance_along_it_angstrom": [0.0, 0.54, 1.17, 1.75, 2.28, 2.84, 3.49], "uncorrected_energy_eV": [0.0, 0.08, 0.37, 0.8, 0.66, 0.62, 0.59], "lengths_angstrom": {"Zn41–O257": [2.09, 2.06, 2.05, 2.24, 2.44, 2.68, 2.85], "O108–H264": [0.97, 0.96, 0.98, 1.28, 1.77, 1.97, 2.21], "O119–Hf171": [3.01, 3.09, 3.12, 3.12, 3.06, 2.92, 2.68], "Hf179–O198": [2.65, 2.61, 2.58, 2.62, 2.8, 3.01, 3.23], "O257–H264": [2.52, 2.23, 1.79, 1.17, 0.99, 0.98, 0.97]}}, "r²SCAN": {"distance_along_it_angstrom": [0.0, 0.58, 1.13, 1.64, 2.12, 2.75, 3.29], "uncorrected_energy_eV": [0.0, 0.1, 0.39, 0.8, 0.69, 0.64, 0.62], "lengths_angstrom": {"Zn41–O257": [2.08, 2.05, 2.06, 2.27, 2.41, 2.68, 2.82], "O108–H264": [0.97, 0.97, 0.99, 1.3, 1.76, 2.02, 2.23], "O119–Hf171": [3.02, 3.09, 3.1, 3.1, 3.04, 2.88, 2.69], "Hf179–O198": [2.66, 2.63, 2.62, 2.67, 2.81, 3.03, 3.22], "O257–H264": [2.51, 2.17, 1.75, 1.17, 1.0, 0.98, 0.98]}}}, "hydrogen's_vibrations_in_r²SCAN": {"moving_atoms_with_all_others_held": ["H264"], "harmonic_modes_per_cm": {"start": [729, 837, 3525], "top": ["696i", 1284, 1525], "end": [768, 941, 3438]}, "zero_point_energy_to_add_eV": {"barrier": {"H": -0.142, "D": -0.1}, "reverse_barrier": {"H": -0.145, "D": -0.103}, "reaction_energy": {"H": 0.003, "D": 0.002}}}, "rates": {"about": "Estimates as (kT/h) exp(−barrier/kT), with any zero-point term above, and with no entropy or tunnelling. They are for atoms that already lie as at that end, so the supply of a reactant isn't in them. A barrier under 0.15 eV has none, nor has a path with no top between its ends, or an end that is held or that lies over a dip. The isotope ratio is from the harmonic partition functions of the modes above. An error of 0.1 eV is a factor of 18 at 125 °C, and of 6 at 400 °C.", "forward at 125 °C": {"log10_per_second": {"HSE06": 4.6, "HISS": 3.6, "r²SCAN": 4.6}, "spread_in_decades": 1.0, "rate_over_that_with_D_for_every_moving_H": 3.8}, "forward at 400 °C": {"log10_per_second": {"HSE06": 8.2, "HISS": 7.6, "r²SCAN": 8.2}, "spread_in_decades": 0.6, "rate_over_that_with_D_for_every_moving_H": 2.4}}, "electrons_in_HSE06": {"gap of amorphous InGaZn₄O₇, eV": 2.47, "start": {"iao_charges": {"H264": 0.39, "O108": -0.77, "O257": -1.08}}, "top": {"iao_charges": {"H264": 0.34, "O108": -0.82, "O257": -1.01}}, "end": {"iao_charges": {"H264": 0.39, "O108": -0.81, "O257": -0.9}}}, "ends_in_HSE06": {"start": [{"atom": "H264", "bonds_angstrom": {"O108": 0.967}}, {"atom": "O108", "bonds_angstrom": {"H264": 0.967, "Hf183": 2.159, "Hf146": 2.292, "Hf179": 2.404}, "bond_angles_degrees": [100.2, 106.2, 106.5, 109.7, 116.0, 117.4]}, {"atom": "O257", "bonds_angstrom": {"Zn45": 1.953, "Zn41": 2.087, "In18": 2.125, "Hf183": 2.334}, "bond_angles_degrees": [89.5, 104.8, 106.9, 110.2, 118.5, 124.5]}], "end": [{"atom": "H264", "bonds_angstrom": {"O257": 0.974}}, {"atom": "O108", "bonds_angstrom": {"Hf183": 2.032, "Hf146": 2.117, "Hf179": 2.235}, "bond_angles_degrees": [104.3, 117.5, 129.3]}, {"atom": "O257", "bonds_angstrom": {"H264": 0.974, "Zn45": 2.002, "In18": 2.212, "Hf183": 2.516}, "bond_angles_degrees": [85.1, 93.4, 95.2, 113.1, 118.7, 128.1]}]}, "near_atoms_in_HSE06_angstrom": {"start": {"H264": [0.06, 0.79, -1.04], "O257": [-0.28, -0.46, 1.12], "O108": [0.52, 0.02, -1.4], "Zn45": [1.15, 0.85, 1.35], "Hf183": [-0.18, -1.9, -0.71], "O242": [1.81, 1.97, -0.31], "In18": [-2.04, 0.54, 1.77], "Hf179": [2.87, 0.46, -1.23], "O244": [0.92, -2.88, 0.73], "Zn41": [0.15, -2.06, 2.38], "O263": [-2.66, 1.39, -0.11], "O198": [2.92, 0.05, 1.39], "O211": [-1.69, 0.93, -2.86], "O133": [-1.07, -1.7, -2.61], "O255": [-0.47, 3.09, -1.27], "O197": [-3.24, -1.0, 1.08], "Hf146": [-0.08, -0.1, -3.61], "O253": [3.02, -1.59, -1.08], "O237": [2.23, -0.26, -3.17], "Hf151": [-2.28, 2.54, -1.78], "O186": [0.96, -3.21, -1.91], "O224": [0.81, 2.18, -3.45], "O222": [0.27, -0.77, 4.09], "Hf152": [2.55, -2.3, -2.95], "O119": [4.59, -2.51, -3.0], "Hf171": [3.87, -5.42, -3.27]}, "top, those over 0.1 Å from the start": {"H264": [0.0, 0.0, 0.0], "O257": [-0.25, -0.18, 1.13], "O108": [0.51, -0.18, -1.16], "Zn45": [1.26, 1.01, 1.47], "Hf183": [-0.15, -2.09, -0.89], "In18": [-2.09, 0.65, 1.78], "Hf179": [2.77, 0.42, -1.18], "O263": [-2.72, 1.46, -0.09], "O133": [-1.05, -1.8, -2.71], "O237": [2.14, -0.29, -3.11], "O186": [1.0, -3.33, -1.98]}, "end, those over 0.1 Å from the start": {"H264": [-0.48, 0.51, -0.01], "O257": [-0.36, -0.06, 0.77], "O108": [0.73, -0.28, -1.68], "Zn45": [1.3, 0.9, 1.36], "Hf183": [-0.15, -1.94, -0.89], "In18": [-2.18, 0.64, 1.81], "Hf179": [2.82, 0.47, -1.42], "O244": [0.94, -2.76, 0.7], "Zn41": [0.24, -2.32, 2.41], "O198": [2.9, -0.01, 1.77], "O133": [-1.16, -1.74, -2.69], "O253": [3.12, -1.56, -1.15], "O237": [2.61, -0.24, -3.4], "O119": [4.57, -2.69, -3.04], "Hf171": [3.95, -5.29, -3.27]}}, "other_routes_in_r²SCAN": ["Its top lies 0.28 eV under the given one's, and in it O255–H264 also forms and O242–H264 doesn't change as named."], "run_times": ["r²SCAN relaxation in our DFT code (263 atoms): 108 s on 16 vCPUs (AMD EPYC).", "r²SCAN single point with a search for lower states in our DFT code, 4 runs (263 to 264 atoms): 173 to 311 s each on 32 vCPUs (AMD EPYC).", "sketches of the reaction's routes from a model of springs: 5 s on 2 vCPUs (AMD EPYC).", "searches for saddles and their ends with a learned potential, and not DFT (264 atoms): 22 s on one shared H100.", "r²SCAN single point in our DFT code, 2 runs (264 atoms): 81 to 82 s each on 16 vCPUs (AMD EPYC).", "r²SCAN relaxation of a reaction's end in our DFT code, 4 runs (264 atoms): 200 to 402 s each on 16 vCPUs (AMD EPYC, Intel Xeon).", "r²SCAN elastic band in our DFT code, 2 runs (264 atoms): 776 to 836 s each on 32 vCPUs (AMD EPYC).", "HSE06 relaxation in our DFT code (263 atoms): 42 s on one H200.", "HSE06 single point with a search for lower states in our DFT code (263 atoms): 1,211 s on 32 vCPUs (AMD EPYC).", "HSE06 relaxation of a reaction's end in our DFT code, 2 runs (264 atoms): 25 to 27 s each on one H100.", "HSE06 elastic band in our DFT code (264 atoms): 128 s on one H200.", "HSE06 single point with a search for lower states in our DFT code, 3 runs (264 atoms): 60 to 79 s each on one H200.", "HISS single point with a search for lower states in our DFT code (264 atoms): 101 s on one H100.", "HISS single point with a search for lower states in our DFT code (263 atoms): 1,617 s on 32 vCPUs (AMD EPYC).", "HISS single point with a search for lower states in our DFT code, 2 runs (264 atoms): 85 to 93 s each on one H200.", "r²SCAN displacements of hydrogen in our DFT code, 3 runs (264 atoms): 316 to 456 s each on 16 vCPUs (AMD EPYC)."]}